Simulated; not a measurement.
{"formula": "Na3UNp2N6", "space_group": "C2/m", "property": "magnetic ground state among collinear orders", "method": {"name": "r²SCAN", "program": "dft", "known_error": "On compounds of Ce, Yb and the actinides in our tests, it told rightly whether a magnet has a net moment or is an antiferromagnet in 29 of 41, and gave moments to 30 of 43 that have no magnetic order."}, "notes": ["The moments are spins alone, and a site's is that within a sphere whose radius is about 0.4 of its atom's shortest bond.", "A label such as N1 counts that element's sites, in the structure's order.", "The values with spin–orbit coupling rest on a further run, with no atom moved and the spins started along c. All the others leave it out. A small change in an actinide's spin doesn't show that the coupling matters little.", "A partly filled 5f shell has several states in r²SCAN, and a calculation can end in one that is up to 0.1 eV per atom above the lowest, with another gap and another ranking of the magnetic orders. In our tests, r²SCAN's volumes for metals with moments on uranium, plutonium or americium ran from 6% too small to 15% too large. In our tests against measurement, r²SCAN bound U₂N₃ too strongly, by 0.12 to 0.15 eV per atom, though it had UN's formation energy right.", "The moments on neptunium are the spins alone, without the orbital moment, which opposes the spin and is usually as large or larger. The real moments on neptunium, and their order, may be quite different, and in many such metals they vanish.", "r²SCAN puts the filled 5f levels of neptunium too high and the empty ones too low, so the real gap may be much wider than r²SCAN's."], "caution": "Some of these results are doubtful; see the notes after them.", "structure": {"cell": {"a": 6.124, "b": 10.427, "c": 5.998, "beta": 110.93}, "sites": [["Na", "2a", 0, 0, 0], ["Na", "4g", 0, 0.3347, 0], ["U", "2d", 0, 0.5, 0.5], ["Np", "4h", 0, 0.167, 0.5], ["N", "4i", 0.2351, 0, 0.6812], ["N", "8j", 0.2201, 0.3385, 0.6847]], "relaxed_in": "r²SCAN", "starting_structure": "a calculated one from the Alexandria database"}, "values": {"magnetic_order": "ferromagnetic", "kind_of_order_is_decided_in_this_method": false, "net_moment_μB_per_formula_unit": 5.0, "magnetisation_T": 0.33, "site_moments_μB": {"U": 0.2, "Np": 2.26, "N1": -0.12, "N2": -0.09}, "with_spin_orbit": {"sizes_of_spin_moments_μB": {"U": 0.18, "Np": 2.07}, "net_spin_moment_μB_per_formula_unit": 4.65}, "without_it_on_the_same_k_points": {"sizes_of_spin_moments_μB": {"U": 0.2, "Np": 2.26}, "net_spin_moment_μB_per_formula_unit": 5.0}}, "ground_state": {"method": "r²SCAN", "program": "dft", "energy_above_hull_meV_per_atom": 2}, "notes_on_the_results": {"notes": ["By their coarse meshes of k-points, the list's energies can be several meV off.", "The magnetic order is undecided, since the lowest states are too close to rank with confidence. One of them has opposed spins and no net moment, and the values are for another.", "This is the lowest state found from 16 collinear starts. The list's distances and energies, per Np, are from rougher runs with fewer k-points, on the structure relaxed from parallel spins. With the full k-points, and relaxed only where that promised a gain, the best other state lies 0.2 meV per Np higher. The list leaves out further states, from +21 up."]}}